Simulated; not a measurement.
{"formula": "Cs2RbInP2", "space_group": "Ibam", "property": "point defect", "of": {"defect": "Rb on In's site"}, "method": {"name": "r²SCAN+rVV10 supercell at one k-point, searched from several starting structures in PBEsol, corrected for its size, and set against HSE06's band edges", "program": "VASP 6.6.1, with our DFT code for the band edges and the permittivity, and pydefect 0.10.1 for the correction", "known_error": "This sort of defect wasn't checked systematically, but donors' levels deeper than 0.1 eV were 0.4 eV from measured ones on average, and anion vacancies' 0.6 eV, and localised holes were up to 0.8 eV too deep; formation energies were 0.5 eV off for Schottky and Frenkel pairs, nearly all in halides, and a like calculation of neutral oxygen vacancies was 0.8 eV off."}, "notes": ["Charges from +2 to −2 were calculated, in a supercell of 48 atoms whose images lie 10.4 Å apart. There, at one mean-value k-point, away from Γ, VASP relaxed 18 defect structures with PBEsol, and then, with r²SCAN+rVV10, the best at each charge that the defect held. A relaxation stops, often at its first step in the second functional, once it is predicted to gain under 4 meV more in the first or 8 meV in the second, and that gain is counted. One that runs out of steps may have up to 50 meV left. The size correction (after Kumagai and Oba) uses a static permittivity of 9.5 to 14.1 by axis.", "The remaining notes are on the crystal's structure and ground state.", "The gap in r²SCAN+rVV10 is typically 20 to 30% too narrow, by our tests."], "caution": "Some of these results are doubtful; see the notes after them.", "structure": {"cell": {"a": 7.793, "b": 15.658, "c": 6.931}, "sites": [["Cs", "8j", 0.2345, 0.3218, 0], ["Rb", "4a", 0, 0, 0.25], ["In", "4b", 0.5, 0, 0.25], ["P", "8j", 0.1808, 0.5909, 0]], "relaxed_in": "r²SCAN+rVV10", "starting_structure": "a calculated one from the Alexandria database"}, "values": {"host_band_gap_eV": 1.55, "stable_charges": [2, 1, -1, -2], "further_charges_may_be_stable": true, "transition_levels": [{"charges": "+2/+1", "above_valence_band_eV": 0.07, "below_conduction_band_eV": 1.48}, {"charges": "+1/-1", "above_valence_band_eV": null, "below_conduction_band_eV": null}, {"charges": "-1/-2", "above_valence_band_eV": 0.98, "below_conduction_band_eV": 0.57, "kind": "hole localised at the defect"}], "formation_energy_with_fermi_level_at_valence_band_top_eV": {"+2": 2.03, "+1": 2.1, "0": 2.56, "-1": 2.94, "-2": 3.92}, "formation_energy_with_fermi_level_in_mid_gap_eV": 2.16, "growth_for_these_energies": {"favours_the_defect": "most", "chemical_potentials_from_elements_at_0_K_eV": {"Rb": -0.15, "In": -0.65}, "in_equilibrium_with": ["solid Cs₆InP₃ (structure by analogy)", "solid CsRb₄P₄ from OQMD", "solid Rb₆InP₃ (structure by analogy)"]}, "opposite_growth": {"chemical_potentials_from_elements_at_0_K_eV": {"Rb": -0.36, "In": -0.28}, "in_equilibrium_with": ["solid CsInP (structure by analogy)"], "adds_to_formation_energy_eV": 0.59}, "unpaired_electrons": {"+2": 2, "+1": 1, "-1": 1, "-2": 0}}, "ground_state": {"method": "r²SCAN+rVV10", "program": "our DFT code", "energy_above_hull_meV_per_atom": 0, "magnetic_order": "none"}, "notes_on_the_results": {"notes": ["Aligned by the mean electrostatic potential, HSE06's valence-band top lies 0.30 eV below r²SCAN+rVV10's, and its conduction-band bottom 0.11 eV above r²SCAN+rVV10's, whose gap is 1.14 eV with the supercell's settings. Unless it is said below, a deep level stays put while those edges move, so its depth changes by that edge's shift.", "The level (+1/−1) isn't settled, since if the localised hole comes out too deep, it comes out too near the valence band. The crossing (+1/−2) doesn't depend on that, and lies 0.61 eV above the valence-band top. At the level (−1/−2) the hole is localised on a single P (one with 4 Cs, 1 In and 3 Rb neighbours). Its energy is taken from the orbital that it empties, in the distorted cell with that orbital filled, since r²SCAN would spread it out, and moves with the valence-band top from r²SCAN to HSE06. In our tests holes that spread this far over their neighbours came out 0.2 to 0.3 eV too deep in a cell of the usual size.", "At a charge of −2, it has 4 P at 3.15 Å, 2 In at 3.48 Å, 4 Cs at 3.71 Å and 2 Rb at 3.81 Å, where In had 4 P at 2.65 Å, 2 In at 3.47 Å, 4 Cs at 3.76 Å and 2 Rb at 3.90 Å. At a charge of +1, with one unpaired electron and 76% of the atoms' spin on two P, it has 4 P at 3.11 to 3.37 Å, 2 In at 3.56 to 3.79 Å, 1 Cs at 3.62 Å and 1 Rb at 3.63 Å, where In had 4 P at 2.65 Å, 2 In at 3.47 Å and 1 Cs at 3.76 Å, and lies 0.8 Å off the site, and one P atom has moved 3.1 Å off its site, and two P have formed a bond of 2.12 Å. At a charge of +2, with two unpaired electrons and 68% of the atoms' spin on two P, it has 4 P at 3.16 to 3.36 Å, 1 In at 3.52 Å, 1 Cs at 3.64 Å and 1 Rb at 3.66 Å, where In had 4 P at 2.65 Å, 1 In at 3.47 Å and 1 Cs at 3.76 Å, and lies 0.8 Å off the site, and one P atom has moved 3.2 Å off its site, and two P have formed a bond of 2.06 Å. At a charge of −1 the defect has the localised hole. 36% of its orbital is on one P, with 22% in all on two more P and 12% on one Rb, up to 5.4 Å away. The first P's bond to In, of 2.71 Å, lengthens by 0.02 Å, its 3 bonds to Rb, of 3.15 to 3.52 Å, change by between −0.08 and +0.03 Å, and its 4 bonds to Cs, of 3.38 to 4.03 Å, change by between −0.03 and +0.14 Å.", "The following capture's numbers are only for information, and aren't settled, since the carrier is loosely trapped, and in GaN such a one's emission came out 0.8 eV too low. At a charge of −1 the defect can capture an electron from the conduction-band bottom, which frees 0.57 eV. The atoms then move, by 2.9 amu^½ Å in mass-weighted distance, and give 0.23 eV to phonons, so the emission peaks at 0.35 eV. Of that relaxation, 0.14 eV is the correction for the cell's size, mostly for the ions' polarisation beyond it. The motion and its forces are only those within the cell. By the forces that set off that motion, the phonons' mean energy is 19 meV, and so the Huang–Rhys factor is 12. That makes the band 0.16 eV wide at half its height in the cold, and 0.26 eV at 300 K. The two states' parabolas cross 0.13 eV up, which is the classical barrier to capture without light. Any error in HSE06's gap passes into these energies.", "That near the valence-band top, and at so high a charge, (+2/+1) may not lie in the gap at all, given the error of the correction for the cell's size.", "These numbers aren't settled, and are only for information. Counted from the valence-band top, the runs put the level (+1/−1) at 0.42 eV.", "The supercell's shape and volume were held, and the strain around this Rb reaches its images, so the formation energies may be too high or too low.", "The level (+2/+1) lies inside r²SCAN's own valence band, and would leave the gap if it moved with that edge to HSE06's. Each charge's spin was chosen at a k-point that splits degenerate levels, and in PBEsol unless another came close there, so a higher one may be the true one. Only the nearest neighbours are listed, so longer bonds may be left out."]}, "run_times": {"this_property": ["Our DFT code, r²SCAN single point, 2 runs (12 atoms): 11 s (24 k-points) and 16 s (96 k-points) on 4 vCPUs (Intel Xeon).", "Our DFT code, r²SCAN single point with band energies, 3 runs (12 atoms): from 14 s (48 k-points, bands at 4 k-points) to 22 s (24 k-points, bands at 30 k-points) on 4 vCPUs (Intel Xeon), summing to 52 s.", "Our DFT code, HSE06 single point with band energies (12 atoms, 32 k-points, bands at 2 k-points): 1.7 min on 16 vCPUs (AMD EPYC).", "Our DFT code, r²SCAN DFPT Γ-point phonons, permittivity and Born charges with their ground state (12 atoms, 48 k-points, further k-points of its own for the field's response): 43 s on 16 vCPUs (AMD EPYC).", "pydefect, finite-size charge corrections, 25 runs: 2 to 6 s each on 4 vCPUs, summing to 85 s.", "Its runs, timed or not, include those on the perfect crystal, and any on an element, but not those behind its hull of competing phases."]}}